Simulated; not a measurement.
{"formula": "ZnSnP2", "space_group": "I-42d", "property": "point defect", "of": {"defect": "Sn vacancy"}, "method": {"name": "HSE06 supercell at one k-point, with the atoms held where r²SCAN left them after a search in PBEsol, and corrected for its size", "program": "VASP 6.6.1, with our DFT code for the band gap and the permittivities, and pydefect 0.10.1 for the correction", "known_error": "This sort of defect wasn't checked systematically, but donors' levels deeper than 0.1 eV were 0.3 eV from measured ones on average, and anion vacancies' 0.5 eV."}, "notes": ["Charges from +2 to −4 were calculated, in a supercell of 48 atoms whose images lie 10.6 Å apart. There, at one mean-value k-point, away from Γ, VASP relaxed 43 defect structures with PBEsol, and then, with r²SCAN, the best at each charge that the defect held. A relaxation stops, often at its first step in the second functional, once it is predicted to gain under 4 meV more in the first or 8 meV in the second, and that gain is counted. One that runs out of steps may have up to 50 meV left. The size correction (after Kumagai and Oba) uses a static permittivity of 12.7 to 13.0 by axis.", "The remaining notes are on the crystal's structure and ground state.", "The gap in r²SCAN is typically 20 to 30% too narrow, by our tests."], "caution": "Some of these results are doubtful; see the notes after them.", "structure": {"cell": {"a": 5.65, "c": 11.325}, "sites": [["Zn", "4a", 0, 0, 0], ["Sn", "4b", 0, 0, 0.5], ["P", "8d", 0.2283, 0.25, 0.125]], "relaxed_in": "r²SCAN", "starting_structure": "a calculated one from the Materials Project"}, "values": {"host_band_gap_eV": 1.67, "stable_charges": [2, 1, 0], "further_charges_may_be_stable": true, "transition_levels": [{"charges": "+2/+1", "above_valence_band_eV": 0.14, "below_conduction_band_eV": 1.53}, {"charges": "+1/0", "above_valence_band_eV": 0.3, "below_conduction_band_eV": 1.38}]}, "ground_state": {"method": "r²SCAN", "program": "our DFT code", "energy_above_hull_meV_per_atom": 0, "magnetic_order": "none"}, "notes_on_the_results": {"notes": ["VASP then ran HSE06 on seven of the defect's structures and on the perfect cell, with the atoms held. Those are the states that were stable in r²SCAN or might become so, and the hybrid hasn't tested any other charge. The valence-band top is the perfect cell's highest level, moved by r²SCAN's step from its k-point to the true top, and the gap of 1.7 eV is HSE06's by our DFT code. These values leave out spin–orbit coupling, which narrows the ground state's gap by 0.02 eV.", "As the Fermi level rises through the gap, the defect's charge goes from +2 to +1, then 0. (+2/+1) lies 0.14 eV above the valence-band top and 1.53 eV below the conduction-band bottom. (+1/0) lies 0.30 eV above the valence-band top and 1.38 eV below the conduction-band bottom. No negative state was found to be stable in the gap (though the crossing (0/−1) lies only 0.22 eV inside the conduction band).", "Counting from the valence-band top, the study from r²SCAN's energies, in the same gap, has (+2/+1) at 0.04 eV; (+1/0) at 0.28 eV.", "At a charge of 0, one P atom nearby moves 2.5 Å, into the empty site, and then has 3 P at 2.24 to 2.27 Å. At a charge of +1, with one unpaired electron and 46% of the atoms' spin on one Sn, one P atom nearby moves 2.5 Å, into the empty site, and then has 3 P at 2.23 to 2.27 Å. At a charge of +2, one P atom nearby moves 2.5 Å, into the empty site, and then has 3 P at 2.24 to 2.26 Å.", "At a charge of −2 or above, the vacancy's holes can bond the anions around it in many ways. So further starting structures brought those anions together, or moved one towards the empty site. The most promising new structures, if any, were also relaxed in r²SCAN, and count where it finds them clearly lower. A still lower one isn't ruled out. That near the valence-band top, and at so high a charge, (+2/+1) may not lie in the gap at all, given the error of the correction for the cell's size.", "At a charge of 0, +1 and +2 it has in effect become P on Sn's site beside a vacancy of P. No barrier to that change was calculated, so a plain vacancy may persist, with other levels. Only the nearest neighbours are listed, so longer bonds may be left out.", "The study in r²SCAN has these doubts, which the hybrid hasn't tested. With the Fermi level at the conduction-band bottom, Zn on Sn's site and a distant vacancy of Zn together cost 2.2 eV less, so there this vacancy may turn into such a pair.", "The charge +1 is stable by only 0.08 eV, which is within this method's error, so it may not be stable at all."]}, "run_times": {"this_property": ["Our DFT code, r²SCAN single point (8 atoms, 75 k-points): 4 s on 4 vCPUs (AMD EPYC 9R45).", "Our DFT code, HSE06 single point with band energies (8 atoms, 75 k-points, bands at 2 k-points): 29 s on 16 vCPUs (AMD EPYC).", "Our DFT code, r²SCAN single point with band energies (8 atoms, 5×5×5 k-mesh, bands at 4 k-points): 10 s on 4 vCPUs (AMD EPYC).", "Our DFT code, r²SCAN DFPT Γ-point phonons, permittivity and Born charges with their ground state (8 atoms, 147 k-points, 8×8×8 k-mesh for the density and further k-points of its own for the field's response): 30 s on 16 vCPUs (AMD EPYC).", "pydefect, finite-size charge corrections, 48 runs: 2 to 3 s each on 4 vCPUs, summing to 1.7 min.", "Its runs, timed or not, include those on the perfect crystal, and the semilocal search for the defect's structures."]}}